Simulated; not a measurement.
{"formula": "SrAgCdF6", "space_group": "C2", "property": "effective masses", "method": {"name": "r²SCAN without spin–orbit coupling or phonons, as the bare bands' conductivity masses, averaged over each edge's carriers at 300 K", "program": "The DFT code and BoltzTraP2 26.3.1"}, "notes": ["A carrier's mass is the harmonic mean over directions.", "The distance to the next band is the least at one k-point, among the states within 0.1 eV of the edge.", "A density-of-states mass is that of one band with both spins which would hold as many carriers.", "The moments are held in their order, which a real crystal may have lost at 300 K. Another order, even of nearly the same energy, can halve or double a heavy mass.", "Values are capped at 50 mₑ. A heavier mass is only rough, and the interpolation's noise can make it far too light.", "Coordinates of k are in the reciprocal axes of the conventional cell.", "The remaining notes are on the crystal's structure and ground state.", "r²SCAN can choose the wrong magnetic order, or give one to a crystal that really has none."], "caution": "Some of these results are doubtful; see the notes after them.", "values": {"electron_mass_mₑ": 18, "electron_masses_by_direction_mₑ": {"at 8° from [101]": 8.4, "along b": 25, "along [10−1]": "over 50"}, "electron_density_of_states_mass_mₑ": 10, "effective_density_of_conduction_states_at_300_K_per_cm3": 8.5e+20, "conduction_bottom_at": "zone-boundary point k = (0, 1, 0.5)", "distance_to_the_next_conduction_band_of_its_spin_eV": 2.88, "distance_to_the_conduction_bottom_of_the_other_spin_eV": 2.89, "hole_mass_mₑ": 13, "hole_masses_by_direction_mₑ": {"along [10−1]": 4.6, "at 9° from [101]": "over 50", "along b": "over 50"}, "hole_density_of_states_mass_mₑ": 13, "effective_density_of_valence_states_at_300_K_per_cm3": 1.1e+21, "valence_top_at": "zone-boundary point k = (0, 0, 0.5)", "distance_to_the_next_valence_band_of_its_spin_eV": 0.93, "distance_to_the_valence_top_of_the_other_spin_eV": 0.24}, "structure": {"cell": {"a": 5.984, "b": 9.666, "c": 5.186, "beta": 92.67}, "sites": [["Ag", "2a", 0, 0, 0], ["Sr", "2b", 0, 0.6723, 0.5], ["Cd", "2a", 0, 0.3427, 0], ["F", "4c", 0.1572, 0.1626, 0.2166], ["F", "4c", 0.1618, 0.4933, 0.2547], ["F", "4c", 0.1725, 0.8421, 0.2112]], "relaxed_in": "r²SCAN", "starting_structure": "a calculated one from the Alexandria database"}, "ground_state": {"method": "r²SCAN", "program": "dft", "energy_above_hull_meV_per_atom": 98, "magnetic_order": "ferromagnetic", "kind_of_order_is_decided_in_this_method": false}, "notes_on_the_results": {"notes": ["Electrons, whose edge lies at the zone-boundary point k = (0, 1, 0.5): 8.37 mₑ at 8° from [101], 24.6 along b and 100 along [10−1], with a harmonic mean of 17.7. Their density-of-states mass, that of one band with both spins which would hold as many carriers as all their valleys do, is 10.4 mₑ. At the edge's own wavevector, the next band of its spin lies 5.16 eV higher. Among the states within 0.1 eV of the edge, that vertical distance falls to about 2.88 eV. The other spin's edge lies about 2.89 eV higher.", "Holes, whose edge lies at the zone-boundary point k = (0, 0, 0.5): 4.62 mₑ along [10−1], 83 at 9° from [101] and 140 along b, with a harmonic mean of 12.7. Their density-of-states mass, that of one band with both spins which would hold as many carriers as all their valleys do, is 12.7 mₑ. At the edge's own wavevector, the next band of its spin lies 1.13 eV lower. Among the states within 0.1 eV of the edge, that vertical distance falls to about 0.93 eV. The other spin's edge lies about 0.24 eV lower.", "The gap of these bands, 1.08 eV, is well under HSE06's, 2.90, so their edges may be other states than the real ones, or have other shapes.", "The remaining notes are on the crystal's structure and ground state.", "The magnetic order is undecided, since the lowest states are too close to rank with confidence.", "The gap depends on the order: in r²SCAN and on the same k-points, another state, with opposed spins and no net moment, has a gap that is 0.09 eV wider.", "Without a U, the gap in r²SCAN of a compound with moments on an open d shell can be several times too narrow."], "on_the_method": {"known_error": "We have no test on magnets or on bands as narrow as its electrons' and holes', whose masses depend strongly on the functional, and whose real carriers often hop as small polarons."}}, "run_times": {"this_property": ["r²SCAN single point with band energies, 5 runs (9 atoms, 256 k-points, spin-polarised): from 15 s (bands at 1 k-point) to 53 s (bands at 320 k-points) on 16 vCPUs (Intel Xeon), summing to 3.1 min.", "BoltzTraP2, band interpolation and Boltzmann transport (9 atoms, 4 bands, 369 irreducible k-points): 4 s on 4 vCPUs (Intel Xeon).", "Together these used 51 vCPU-minutes."]}}